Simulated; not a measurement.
{"formula": "SrAgGaAl2", "space_group": "Imm2", "property": "relaxed structure and formation energy", "method": {"name": "r²SCAN", "program": "dft", "known_error": "On alloys and other crystals with few anions or none in our tests, it missed measured formation enthalpies by 0.05 eV per atom and volumes by 1.5% on average. Its competing phases and elements may have used any of our builds. Put on one zero, their energies agreed within 0.13 meV per atom in nine of ten, but about one magnetic run in fifty ended in another state."}, "notes": ["A learned potential took the relaxation's first steps, and DFT finished it. No distortion of lower symmetry was looked for, except any that an order of spins or orbitals brings, so the crystal may be unstable against one.", "The hull is built from a list of measured and predicted phases of these elements, in the same method. Most of those were relaxed by a learned potential and then loosely by DFT, which in a few left the potential's cell as it was.", "In our tests the cohesive energies of 22 transition metals missed by 0.4 eV per atom on average, and a compound carries its elements' errors in proportion.", "The states at the Fermi level are averaged over about 0.1 eV.", "A label such as Al1 counts that element's sites, in the structure's order.", "The formation energy is relative to fcc Sr (ferromagnetic in r²SCAN, unlike the real metal; the moments lower that metal by about 8 meV per Sr atom), fcc Ag, α-Ga and fcc Al.", "Our list of phases has no other structure of this formula, so none was compared."], "values": {"formation_energy_eV_per_atom": -0.345, "energy_above_hull_meV_per_atom": 34, "cohesive_energy_eV_per_atom": 3.28, "band_gap_eV": 0.0, "states_at_fermi_level_per_eV_per_atom": 0.34, "unenhanced_sommerfeld_coefficient_mJ_per_K2_per_mol_of_atoms": 0.8, "density_g_per_cm3": 4.92, "volume_Å3_per_atom": 21.54, "magnetic_order": "none", "dimensions_of_bonding": 3, "is_polar": true, "nearest_neighbours_Å": {"Ga–Al": 2.58, "Ag–Al": 2.63, "Sr–Ga": 3.34}, "neighbours": {"Sr": "4 Ga at 3.34 Å, 8 Al (4 at 3.38, 2 at 3.52 and 2 at 3.60 Å) and 4 Ag (2 at 3.53 and 2 at 3.58 Å)", "Ag": "6 Al (2 at 2.63 and 4 at 3.10 Å), 2 Ga at 2.69 Å and 4 Sr (2 at 3.53 and 2 at 3.58 Å) [distorted cuboctahedron]", "Ga": "3 Al (1 at 2.58 and 2 at 2.64 Å), 2 Ag at 2.69 Å and 4 Sr at 3.34 Å", "Al1": "1 Ga at 2.58 Å, 2 Ag at 2.63 Å, 2 Al at 2.69 Å and 4 Sr at 3.38 Å", "Al2": "2 Ga at 2.64 Å, 2 Al at 2.69 Å, 4 Ag at 3.10 Å and 4 Sr (2 at 3.52 and 2 at 3.60 Å) [distorted cuboctahedron]"}, "lowest_mixture_of_other_formulas": [{"formula": "SrAg2Al3", "space_group": "P6/mmm", "share_of_atoms": 0.6, "formation_energy_eV_per_atom": -0.302, "structure_is_from": "Alexandria"}, {"formula": "SrGa2Al2", "space_group": "I4/mmm", "share_of_atoms": 0.25, "formation_energy_eV_per_atom": -0.433, "structure_is_from": "the Materials Project"}, {"formula": "SrGa2", "space_group": "P6/mmm", "share_of_atoms": 0.15, "formation_energy_eV_per_atom": -0.602, "structure_is_from": "the Materials Project"}], "energy_above_that_mixture_meV_per_atom": 34}, "structure": {"cell": {"a": 4.352, "b": 4.421, "c": 11.193}, "sites": [["Sr", "2a", 0, 0, 0], ["Ag", "2b", 0, 0.5, 0.2514], ["Ga", "2a", 0, 0, 0.3888], ["Al", "2a", 0, 0, 0.619], ["Al", "2b", 0, 0.5, 0.7557]], "relaxed_in": "r²SCAN", "before_relaxation": {"source": "a calculated one from the Alexandria database", "space_group": "Imm2", "cell": {"a": 4.352, "b": 4.455, "c": 11.302}, "sites": [["Sr", "2a", 0, 0, 0], ["Ag", "2b", 0, 0.5, 0.2513], ["Ga", "2a", 0, 0, 0.3889], ["Al", "2a", 0, 0, 0.6177], ["Al", "2b", 0, 0.5, 0.754]]}}, "notes_on_the_results": {"notes": ["No moments survive from a start with parallel spins."]}, "run_times": {"relaxation_and_ground_state": ["The learned potential PET-MAD, first guess at the structure, which DFT may not use (5 atoms): 10 s on 4 vCPUs (Intel Xeon).", "r²SCAN single point, 4 runs (5 atoms): from 7 s (288 k-points, light settings) to 15 s (864 k-points) on 4 vCPUs (AMD EPYC), summing to 44 s.", "r²SCAN relaxation (5 atoms, 432 k-points, 5 steps): 21 s on 4 vCPUs (AMD EPYC).", "r²SCAN relaxation (5 atoms, 864 k-points, 5 steps): 13 s on 16 vCPUs (AMD EPYC).", "r²SCAN single point with band energies (5 atoms, 400 k-points, bands at 327 k-points): 20 s on 4 vCPUs (AMD EPYC).", "Together these used 9.8 vCPU-minutes."]}}